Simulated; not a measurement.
{"formula": "Cs2Hg6S7", "space_group": "P4_2nm", "property": "relaxed structure and ground state", "method": {"name": "r²SCAN0", "program": "dft", "in_general": "The crystal is relaxed with density functional theory in a plane-wave PAW code, using r²SCAN0, a hybrid of r²SCAN with a quarter of exact exchange, with spin. DFT starts from a learned potential's guess (PET-MAD or PET-OMat) where that lies near the starting structure, and from the starting structure too where the guess goes far. A few collinear magnetic orders are tried wherever a moment survives, and the relaxation keeps the starting symmetry unless such an order lowers it. All this is at 0 K, for perfectly ordered crystals, without zero-point energy, spin–orbit coupling, a Hubbard U or long-range dispersion forces. Here r²SCAN relaxes each crystal first and searches its magnetic orders. r²SCAN0 then relaxes it again on a coarser k-mesh, and its energy is corrected to the usual mesh by the change that r²SCAN shows between the two. In HSE06, where we tested it, that leaves an error of about 2 meV per atom in an insulator, and up to 20 in a metal. Where both functionals give a crystal no moments and a gap of over 0.15 eV, and r²SCAN shows that the coarser mesh displaces its structure, that is corrected in the same way.", "caveats": ["r²SCAN0 is meant for wide gaps. In our tests, those that it put under 5 eV were 0.8 eV too wide on average."]}, "values": {"volume_Å3_per_atom": 27.69, "density_g_per_cm3": 6.77, "formation_energy_eV_per_atom": -0.596, "band_gap_eV": 2.3, "least_direct_gap_eV": 2.3, "magnetic_order": "none"}, "structure": {"cell": {"a": 14.083, "c": 4.189}, "sites": [["Cs", "4c", 0.1698, 0.1698, 0], ["Hg", "4c", 0.4022, 0.4022, 0.1107], ["Hg", "8d", 0.0727, 0.6534, 0.0075], ["S", "2a", 0, 0, 0.2924], ["S", "4c", 0.3171, 0.3171, 0.4979], ["S", "8d", 0.0221, 0.3096, 0.5068]], "relaxed_in": "r²SCAN0", "starting_structure": "a measured one from the Crystallography Open Database", "before_relaxation": {"space_group": "P4_2nm", "cell": {"a": 14.063, "c": 4.189}, "sites": [["Cs", "4c", 0.1689, 0.1689, 0], ["Hg", "4c", 0.4008, 0.4008, 0.1013], ["Hg", "8d", 0.0741, 0.6525, 0.0085], ["S", "2a", 0, 0, 0.2851], ["S", "4c", 0.3172, 0.3172, 0.5038], ["S", "8d", 0.0207, 0.308, 0.5071]]}}, "measured": ["Measured at 215 K: a = 14.063 Å and c = 4.189 Å (Bugaris and Ibers, Acta Crystallographica E, 2008; COD 2219453). The relaxed volume is 0.3% larger. In the measured cell, the relaxed fractional coordinates put every atom within 0.05 Å of its measured place."], "notes_on_the_results": {"notes": ["Relaxed Cs₂Hg₆S₇: space group P4_2nm, 30 atoms in the primitive cell, 27.69 Å³ per atom, 6.77 g/cm³", "Neighbours: Cs has 7 S at 3.53 to 3.61 Å. Hg1 has 3 S (1 at 2.35, 1 at 2.36 and 1 at 3.08 Å, the nearest two 171° apart) [HgS₃, flat, with angles of 89, 100 and 171°; 3 more S at 3.46 Å]. Hg2 has 4 S (1 at 2.48, 2 at 2.54 and 1 at 2.78 Å) [HgS₄, with angles of 96 to 120°]. S1 has 2 Hg at 2.36 Å (111° apart) and 2 Cs at 3.60 Å. S2 has 4 Hg (1 at 2.35, 2 at 2.78 and 1 at 3.08 Å) and 2 Cs at 3.60 and 3.61 Å. S3 has 3 Hg (1 at 2.48 and 2 at 2.54 Å) and 2 Cs at 3.53 and 3.56 Å. The shortest Hg–Hg distance is 3.89 Å.", "Formation energy: −0.596 eV per atom, from bcc Cs (space group Im-3m), bcc Hg (space group Im-3m; r²SCAN0 puts this form 18 meV per atom lower than α-Hg) and orthorhombic S₈ (space group Fddd).", "Magnetism: no moments.", "r²SCAN had relaxed the crystal to 28.07 Å³ per atom.", "Band gap (r²SCAN0): 2.30 eV, direct, at Γ. On this structure r²SCAN's gap is 0.94 eV, and direct. r²SCAN0 is meant for wide gaps. In our tests, those that it put under 5 eV were 0.8 eV too wide on average."]}, "run_times": {"this_calculation": ["r²SCAN single point, 4 runs (30 atoms): from 19 s (12 k-points) to 53 s (12 k-points, spin-polarised) on 4 vCPUs (AMD EPYC), summing to 2.6 min.", "r²SCAN single point (30 atoms, 81 k-points): 56 s on 16 vCPUs (Intel Xeon).", "r²SCAN relaxation (30 atoms, 20 k-points, 5 steps): 33 s on 16 vCPUs (Intel Xeon).", "r²SCAN0 relaxation (30 atoms, 12 k-points, 5 steps): 2.4 min on 32 vCPUs (Intel Xeon).", "r²SCAN single point with band energies, 2 runs (30 atoms, 32 k-points): 22 s (bands at 3 k-points) and 55 s (bands at 45 k-points) on 16 vCPUs.", "r²SCAN0 single point (30 atoms, 12 k-points): 45 s on 32 vCPUs (Intel Xeon).", "Together these used 2.6 vCPU-hours."]}}